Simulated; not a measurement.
{"material": "amorphous SiO₂/largely crystalline HfO₂ with an oxide layer of 50% Be and 50% Sn", "family": "dipole layers between amorphous silica and largely crystalline hafnia", "design": {"dopant": "Sn", "codopant": "Be", "share": 50}, "added_cations_1e14_per_cm2": {"Be": 3.63, "Sn": 3.63}, "method": "Learned potentials made this structure. NEP89 quenched the two films, and PET-MAD relaxed them, and then, with every mass set to 25 u, melted the middle of the stack at 5000 K, held it at 3200 K for 4.5 ps, cooled it to 1400 K in 9 ps and then to 100 K, and relaxed it. r²SCAN at 500 eV (PAW, Γ point, dipole correction) then relaxed it for up to 12 steps, towards 0.12 eV/Å. Atoms tagged 0 stayed where the potentials put them, and those tagged 2 moved as one body. The undoped stacks' and crystalline oxides' values were calculated beforehand in the DFT code, with the same PAW files. A threshold shift is the vacuum step of a blank, which is the same stack with a layer of HfO₂, less this stack's.", "check_against_measurements": "This method missed its check: for six elements, differences between mean shifts were 0.32 V off, where 0.25 was allowed and predicting no change gives 0.44. That supports a large change's direction, and not its size. The other quantities are unchecked. No measured shift was compared for Be. No measured shift was compared for Sn.", "limits": "There is no silicon channel, gate metal or fixed charge, and the layer was put at the interface by hand. The potentials have no explicit long-range electrostatics. PET-MAD's energies favour large dipoles more than r²SCAN's do, so it probably exaggerates differences between layers. The slab's free faces can set its gap. The melt's height is fixed by an assumed volume for each oxide, which the added thickness mostly repeats.", "note": "This is one small glass. Its step scatters from glass to glass by 0.6 to 1.2 V, depending on the layer, so only the mean of many is a prediction. A state's shares are as the DFT code divides it among the atoms, and another division would give other shares.", "zero_of_the_shifts": "The blank only adds HfO₂ to HfO₂, which should shift nothing, yet its vacuum step lies 0.26 ± 0.05 V from that of the stack with no layer, for an unknown cause. So the zero of these shifts is unsure by about that much, and those from the blank were mostly more negative than the measured ones.", "threshold_shift_of_all_cells_V": {"mean": -0.002, "standard_error": 0.074, "cells": 120, "mean_from_the_stack_with_no_layer": 0.257}, "r2SCAN": {"vacuum_step_hafnia_less_silica_eV": -1.543, "slab_gap_eV": 2.312, "highest_filled_state_shares": {"O": 0.94, "Si": 0.01, "Hf": 0.03, "Sn": 0.01, "Be": 0.01}, "lowest_empty_state_shares": {"O": 0.57, "Si": 0.02, "Hf": 0.04, "Sn": 0.37, "Be": 0.0}, "threshold_shift_V": 0.082, "largest_force_left_eV_per_angstrom": 0.104, "dopants": {"Be": {"effective_coordination_number": 3.13, "oxygen_bond_angstrom": 1.564, "share_of_its_oxygens_on_Si": 0.5, "share_of_its_oxygens_on_Hf": 0.58}, "Sn": {"effective_coordination_number": 4.43, "oxygen_bond_angstrom": 2.007, "share_of_its_oxygens_on_Si": 0.44, "share_of_its_oxygens_on_Hf": 0.5}}, "Si_O_Si_bridges": 38, "oxygens_on_one_Si": 20, "O_O_bonds": 0}, "structure_from_the_learned_potentials": {"cell_angstrom": [10.5, 10.5, 29.0], "elements": "O Si O O O O O O O O O O O Si Si Si O O Si Si O O O O Si Si O Si Si O Si O Si O O O O Si O Si Si O O O Si O O O O O Si O O O O O O O Si O Si O Si O O Si Si Si Si O O O Hf O O Hf Hf O O O O O O O O O O O O Hf O O O Hf O Hf O O O O O O Hf O Hf O O Hf Hf Hf O O Hf O O O Hf Hf O O O O Hf O Hf Hf O Hf O Hf O Hf O O Hf Hf O O O Hf O O O Hf O O Sn O O Sn Be Be O O O O O O O Be Sn Be Sn O", "tags": "01100111000100001100110111110001100100111000001010010110000111100011001111121122222111212221111211212221112211212222112211212122112221122211121211111111111111111111", "positions_angstrom": [[9.02, 7.674, 6.34], [8.733, 0.132, 11.877], [3.141, 7.441, 11.136], [6.569, 7.898, 8.95], [5.704, 0.952, 7.992], [6.052, 1.016, 15.175], [7.124, 5.766, 13.18], [2.47, 1.612, 10.152], [7.184, 9.766, 6.402], [5.627, 4.313, 5.774], [6.888, 3.154, 7.659], [9.606, 7.0, 13.682], [9.786, 10.264, 6.3], [10.114, 6.482, 6.678], [3.222, 9.884, 6.62], [6.782, 3.162, 6.031], [6.473, 1.702, 12.481], [8.776, 5.088, 15.405], [4.653, 4.762, 7.04], [9.652, 3.538, 6.315], [5.783, 6.131, 10.723], [2.034, 0.346, 12.498], [3.261, 10.345, 8.172], [5.684, 2.552, 10.074], [5.822, 5.644, 12.283], [1.976, 7.816, 10.037], [1.901, 9.45, 10.018], [7.914, 2.655, 18.5], [9.175, 4.836, 8.937], [6.327, 1.685, 5.54], [5.993, 0.391, 6.468], [7.689, 10.023, 10.743], [7.049, 1.392, 13.951], [0.166, 2.249, 6.173], [3.303, 5.57, 6.616], [6.28, 5.825, 15.708], [5.41, 5.811, 8.006], [2.508, 6.942, 7.032], [2.047, 5.455, 12.69], [5.405, 2.602, 11.67], [7.814, 8.727, 9.692], [2.224, 7.022, 8.625], [3.272, 8.268, 6.54], [9.987, 6.098, 8.27], [8.67, 9.215, 6.831], [1.891, 0.118, 5.999], [9.929, 9.595, 12.146], [4.352, 3.371, 7.876], [5.39, 4.081, 12.21], [10.084, 5.055, 5.868], [0.534, 0.724, 6.703], [9.688, 4.194, 10.34], [1.067, 7.062, 6.321], [3.995, 1.969, 12.135], [4.54, 6.361, 13.023], [8.748, 9.251, 8.452], [8.274, 3.358, 5.459], [9.363, 3.619, 7.898], [5.638, 2.512, 8.465], [1.41, 2.928, 12.052], [3.049, 6.728, 12.589], [8.113, 0.134, 13.554], [1.508, 4.038, 13.264], [4.597, 10.316, 5.9], [0.81, 0.624, 8.332], [6.348, 6.304, 9.206], [2.462, 1.716, 11.768], [2.177, 5.041, 19.823], [2.168, 0.381, 9.222], [7.698, 5.417, 9.201], [2.378, 7.85, 13.647], [0.664, 7.163, 10.668], [9.804, 0.094, 19.542], [7.505, 8.959, 15.915], [7.172, 9.094, 19.738], [1.974, 0.876, 23.108], [2.69, 3.629, 16.267], [0.092, 8.658, 19.967], [3.723, 7.275, 23.54], [3.723, 10.082, 23.481], [7.222, 10.084, 23.488], [7.225, 2.026, 23.539], [3.724, 4.833, 23.486], [2.841, 6.424, 19.497], [4.42, 2.838, 16.919], [10.208, 1.111, 15.806], [8.964, 4.879, 21.532], [5.804, 8.146, 17.72], [8.972, 7.601, 21.725], [8.973, 0.879, 23.111], [5.472, 10.127, 21.527], [7.971, 2.558, 14.509], [0.603, 9.126, 15.449], [5.278, 9.954, 19.278], [0.273, 1.786, 20.037], [1.974, 6.127, 23.113], [7.11, 3.369, 19.749], [2.999, 0.229, 15.308], [8.963, 10.128, 21.527], [6.616, 2.438, 17.541], [7.222, 4.835, 23.494], [5.473, 4.879, 21.532], [5.475, 0.878, 23.112], [3.183, 3.677, 19.731], [4.99, 6.396, 16.904], [3.734, 8.913, 19.848], [3.723, 2.023, 23.538], [0.224, 3.464, 22.013], [1.552, 0.151, 16.627], [10.235, 5.477, 17.469], [1.971, 4.875, 21.53], [4.114, 7.9, 15.702], [3.726, 8.713, 22.01], [1.974, 2.348, 21.721], [5.474, 7.6, 21.727], [1.971, 10.124, 21.525], [1.882, 8.239, 19.118], [7.832, 8.249, 18.006], [0.221, 10.083, 23.478], [0.224, 7.275, 23.538], [5.207, 5.163, 18.438], [0.008, 4.181, 13.855], [0.224, 8.712, 22.009], [0.703, 3.848, 16.494], [7.224, 3.469, 22.016], [2.187, 1.59, 19.484], [7.225, 7.277, 23.541], [3.724, 3.464, 22.012], [5.27, 0.15, 17.331], [1.971, 7.439, 15.931], [0.225, 2.024, 23.538], [8.972, 6.129, 23.116], [5.476, 2.351, 21.727], [8.991, 3.48, 17.62], [9.519, 3.192, 15.536], [5.475, 6.128, 23.116], [8.974, 2.352, 21.724], [0.222, 4.833, 23.484], [0.966, 7.058, 17.78], [5.199, 3.318, 18.816], [2.088, 1.96, 17.516], [1.974, 7.598, 21.723], [4.264, 1.27, 19.513], [7.223, 8.718, 22.013], [3.082, 5.615, 16.425], [0.483, 6.199, 15.6], [9.792, 7.635, 11.929], [0.763, 4.716, 19.164], [1.319, 10.417, 18.739], [9.244, 9.853, 15.491], [5.568, 1.648, 16.635], [7.382, 5.572, 14.696], [8.646, 6.52, 18.057], [5.094, 9.506, 13.707], [9.231, 1.607, 11.513], [8.377, 7.553, 10.628], [9.348, 9.59, 17.64], [8.294, 1.175, 18.956], [2.543, 3.414, 14.34], [9.966, 5.738, 14.49], [5.444, 9.448, 15.714], [9.725, 2.913, 11.046], [3.17, 9.734, 13.611], [2.473, 8.923, 17.287]]}, "structure_after_r2SCAN": {"cell_angstrom": [10.5, 10.5, 29.0], "elements": "O Si O O O O O O O O O O O Si Si Si O O Si Si O O O O Si Si O Si Si O Si O Si O O O O Si O Si Si O O O Si O O O O O Si O O O O O O O Si O Si O Si O O Si Si Si Si O O O Hf O O Hf Hf O O O O O O O O O O O O Hf O O O Hf O Hf O O O O O O Hf O Hf O O Hf Hf Hf O O Hf O O O Hf Hf O O O O Hf O Hf Hf O Hf O Hf O Hf O O Hf Hf O O O Hf O O O Hf O O Sn O O Sn Be Be O O O O O O O Be Sn Be Sn O", "tags": "01100111000100001100110111110001100100111000001010010110000111100011001111121122222111212221111211212221112211212222112211212122112221122211121211111111111111111111", "positions_angstrom": [[9.02, 7.674, 6.34], [8.816, 0.195, 11.774], [3.292, 7.545, 11.02], [6.569, 7.898, 8.95], [5.704, 0.952, 7.992], [6.202, 1.404, 14.963], [7.154, 5.624, 13.136], [2.502, 1.654, 10.091], [7.184, 9.766, 6.402], [5.627, 4.313, 5.774], [6.888, 3.154, 7.659], [9.433, 7.101, 13.607], [9.786, 10.264, 6.3], [10.114, 6.482, 6.678], [3.222, 9.884, 6.62], [6.782, 3.162, 6.031], [6.668, 2.029, 12.35], [8.978, 5.329, 15.376], [4.653, 4.762, 7.04], [9.652, 3.538, 6.315], [5.799, 6.136, 10.715], [1.997, 0.502, 12.469], [3.261, 10.345, 8.172], [5.676, 2.636, 10.054], [5.828, 5.666, 12.275], [2.033, 7.846, 10.018], [1.895, 9.476, 10.035], [8.086, 3.019, 18.316], [9.175, 4.836, 8.937], [6.327, 1.685, 5.54], [5.993, 0.391, 6.468], [7.719, 10.049, 10.72], [7.278, 1.71, 13.794], [0.166, 2.249, 6.173], [3.303, 5.57, 6.616], [6.67, 6.52, 15.608], [5.41, 5.811, 8.006], [2.508, 6.942, 7.032], [2.208, 5.65, 12.61], [5.403, 2.713, 11.638], [7.813, 8.734, 9.68], [2.224, 7.022, 8.625], [3.272, 8.268, 6.54], [9.987, 6.098, 8.27], [8.67, 9.215, 6.831], [1.891, 0.118, 5.999], [9.993, 9.65, 12.085], [4.352, 3.371, 7.876], [5.145, 4.18, 12.184], [10.084, 5.055, 5.868], [0.534, 0.724, 6.703], [9.748, 4.273, 10.335], [1.067, 7.062, 6.321], [4.08, 1.882, 12.082], [4.668, 6.56, 13.017], [8.748, 9.251, 8.452], [8.274, 3.358, 5.459], [9.363, 3.619, 7.898], [5.638, 2.512, 8.465], [1.571, 3.119, 11.947], [3.198, 6.92, 12.506], [8.246, 0.371, 13.428], [1.655, 4.238, 13.146], [4.597, 10.316, 5.9], [0.81, 0.624, 8.332], [6.348, 6.304, 9.206], [2.511, 1.82, 11.698], [2.363, 5.459, 19.572], [2.168, 0.381, 9.222], [7.698, 5.417, 9.201], [2.528, 8.098, 13.485], [0.774, 7.166, 10.73], [9.954, 0.484, 19.275], [7.618, 9.386, 15.74], [7.403, 9.502, 19.519], [2.171, 1.357, 22.852], [2.894, 4.011, 16.099], [0.285, 9.091, 19.728], [3.92, 7.756, 23.284], [3.92, 10.563, 23.224], [7.418, 10.565, 23.232], [7.422, 2.506, 23.282], [3.92, 5.313, 23.23], [3.042, 6.834, 19.222], [4.634, 3.207, 16.682], [10.443, 1.416, 15.642], [9.16, 5.36, 21.276], [5.904, 8.545, 17.651], [9.169, 8.081, 21.468], [9.169, 1.359, 22.854], [5.669, 10.608, 21.271], [8.269, 2.799, 14.364], [0.794, 9.474, 15.234], [5.488, 10.35, 19.048], [0.444, 2.151, 19.773], [2.17, 6.608, 22.856], [7.277, 3.787, 19.515], [3.322, 0.464, 15.098], [9.159, 10.608, 21.27], [6.84, 2.853, 17.285], [7.418, 5.316, 23.238], [5.669, 5.36, 21.275], [5.671, 1.358, 22.856], [3.358, 4.1, 19.467], [5.2, 6.855, 16.696], [3.899, 9.371, 19.616], [3.92, 2.504, 23.282], [0.421, 3.944, 21.756], [1.813, 0.498, 16.389], [10.381, 5.863, 17.273], [2.168, 5.355, 21.274], [4.314, 8.32, 15.46], [3.922, 9.193, 21.753], [2.171, 2.829, 21.465], [5.67, 8.081, 21.471], [2.168, 10.604, 21.269], [2.062, 8.634, 18.887], [7.946, 8.597, 17.784], [0.418, 10.563, 23.222], [0.421, 7.756, 23.282], [5.366, 5.533, 18.153], [0.164, 4.424, 13.736], [0.421, 9.193, 21.752], [0.928, 4.24, 16.344], [7.42, 3.949, 21.759], [2.369, 1.934, 19.269], [7.422, 7.757, 23.285], [3.921, 3.944, 21.756], [5.483, 0.549, 17.119], [2.143, 7.761, 15.733], [0.422, 2.504, 23.281], [9.169, 6.61, 22.859], [5.672, 2.831, 21.47], [9.255, 3.778, 17.513], [9.761, 3.449, 15.466], [5.671, 6.609, 22.86], [9.17, 2.832, 21.468], [0.419, 5.314, 23.227], [1.12, 7.442, 17.561], [5.38, 3.7, 18.574], [2.32, 2.304, 17.277], [2.17, 8.078, 21.467], [4.451, 1.691, 19.274], [7.42, 9.198, 21.756], [3.305, 6.004, 16.164], [0.654, 6.55, 15.368], [9.839, 7.706, 11.875], [0.919, 5.128, 18.989], [1.496, 10.797, 18.464], [9.426, 10.176, 15.332], [5.768, 2.041, 16.432], [7.635, 5.904, 14.592], [8.812, 6.903, 17.892], [5.299, 9.83, 13.417], [9.385, 1.623, 11.348], [8.413, 7.568, 10.6], [9.482, 9.939, 17.417], [8.376, 1.525, 18.786], [2.682, 3.599, 14.222], [10.104, 5.953, 14.386], [5.57, 9.904, 15.448], [9.789, 2.974, 10.978], [3.372, 9.965, 13.384], [2.686, 9.268, 17.066]]}, "run_times": ["melt and quench of 2 cells with the learned potential PET-MAD, 64 runs (164 atoms): 2,167 to 7,486 s each on 4 vCPUs (AMD EPYC, Intel Xeon).", "r²SCAN relaxation, 128 runs (164 atoms): 135 to 988 s each on 16 vCPUs (AMD EPYC, Intel Xeon).", "HSE06 single point, 4 runs (164 atoms): 730 to 1,393 s each on 16 vCPUs (AMD EPYC, Intel Xeon)."]}